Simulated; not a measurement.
{"fragment": "CH2F2", "formula": "CH2F2", "face": "Rh(100)", "about": "Part of a network of reactions for the thermal atomic layer deposition of Rh on itself. The slab was cut from the crystal at rev-vdW-DF2's lattice (a = 3.811 Å), and is 7.6 Å thick, with its lowest 60% of atoms held. In rev-vdW-DF2 its surface energy is 14% above that of the lowest face that was tried, (111). In rev-vdW-DF2's tests of this slab with Cl, CO and an adatom, a finer k-mesh than the energies' moved an energy of adsorption by up to 0.01 eV (0.6%), a wider cell (where the site was the same) by 0.007 eV (0.4%), and more held layers by 0.02 eV (1.1%), where the percentages are of those energies' mean size.", "method": "Plane-wave PAW DFT. rev-vdW-DF2 made the structures and vibrations, from starts that learned potentials proposed, and r²SCAN+rVV10, optB88-vdW and RPBE are single points on those structures. optB88-vdW is close kin to rev-vdW-DF2, so their agreement shows little, and RPBE has no dispersion, so it binds large fragments too weakly. A star marks what is adsorbed. Each fragment is alone in its cell on a clean face, where a film that grows is crowded and rough. Energies are electronic, with no zero-point energy unless they say so. The slab is Rh80, with its lowest 48 atoms held, in a cell of 1.16 nm² by 25 Å, with a dipole correction. Its k-mesh is 2×2 shifted for structures and 3×3 for energies, which are extrapolated from a Gaussian smearing of 0.2 eV. Each energy had a search for lower electronic states. rev-vdW-DF2's also tested for a magnet, and the other methods have spin only where it found one. Free molecules and solids were relaxed in rev-vdW-DF2 too, in cells and meshes of their own, and each method has one cutoff for them and the slab. Atoms count as bonded within 1.22 times the sum of their covalent radii plus 0.1 Å, and hollows of different stacking aren't told apart. Wavenumbers are with the slab held still, so by the reduced mass the stretch of a bond to one of its atoms is too low, by up to about half where that atom is much the lighter.", "search": "The learned potential PET-MAD relaxed 112 starts, which were made by docking it at random sites. It then tried 64 changes to the lowest. Another learned potential relaxed 144 more starts. DFT relaxed 5 of the proposed structures.", "known_errors": ["Against 9 binding energies of H, O and small molecules on Ru, Rh and Ir, derived from measurements, the mean absolute error was 0.33 eV (29% of the mean size) in rev-vdW-DF2, 0.49 (43%) in r²SCAN+rVV10, 0.33 (29%) in optB88-vdW and 0.29 (25%) in RPBE. In rev-vdW-DF2, all of them were too strong. RPBE's error is mostly that of NH₃ and two alkanes, which it binds too weakly or not at all. In rev-vdW-DF2, 7 differences between them of over 0.2 eV (0.61 on average) were 25% off, and 100% had the right sign. So rev-vdW-DF2 missed our pass mark (0.2 eV and 25%, with differences under 50% off and 85% right in sign). Trends between faces are barely tested. No measured case had a halogen, a precursor or a large ligand, or was on Mo or a compound.", "A random 75 early fragments were searched again, about three times as hard and from another seed. In rev-vdW-DF2 that found a state over 0.1 eV lower (3% of a mean formation energy) in 6 of them, by at most 0.8 eV. The larger ones among them had had about 50 to 65 starts on PET-MAD, where later ones have 112."], "adsorption_energy_eV": {"reaction": "CH2F2(g) → CH2F2*", "rev-vdW-DF2": -0.22, "r²SCAN+rVV10": -0.34, "optB88-vdW": -0.29, "RPBE": 0.12, "range": "0.46 eV, 190% of their mean size (0.12 eV without RPBE)", "signs": "differ, but only by RPBE's"}, "formation_energy_eV": {"reaction": "2 HF(g) + CH4(g) → CH2F2* + 2 H2(g)", "rev-vdW-DF2": 1.48, "r²SCAN+rVV10": 1.48, "optB88-vdW": 1.36, "RPBE": 2.03, "range": "0.67 eV, 42% of their mean size (0.12 eV without RPBE)", "signs": "agree"}, "desorption": {"about": "Whole, by detailed balance with an ideal gas, assuming that every collision sticks with no barrier, on 15 sites a nm². It may react sooner. The adsorbate's atoms vibrate harmonically on a rigid slab, with imaginary modes and those under 50 cm⁻¹ raised to that, which understates the entropy of what is loosely bound.", "°C": [200, 300, 400], "rev-vdW-DF2_zero_point_change_on_adsorbing_eV": 0.02, "free_energy_of_adsorption_at_10_Pa_eV": {"rev-vdW-DF2": [0.83, 1.03, 1.23], "r²SCAN+rVV10": [0.71, 0.91, 1.11], "optB88-vdW": [0.76, 0.97, 1.17]}, "log10_rate_constant_per_s": {"rev-vdW-DF2": [12.9, 13.1, 13.2], "r²SCAN+rVV10": [11.6, 12.0, 12.3], "optB88-vdW": [12.2, 12.5, 12.7], "range": [1.3, 1.1, 0.9]}, "unbound_at_this_structure_or_too_weakly_bound_for_a_rate_in": ["RPBE"]}, "in_rev-vdW-DF2": {"bonded": "no bond to the slab", "bonds_to_the_slab_Å": "none, and the nearest contact is 3.03 Å", "own_bonds_Å": {"F1–C2": 1.38, "C2–H3": 1.1, "C2–H4": 1.1, "C2–F5": 1.38}, "bader_charge_e": -0.05, "bader_charges_e": {"F1": -0.65, "C2": 1.12, "H3": 0.07, "H4": 0.06, "F5": -0.65}, "work_function_eV": {"clean": 5.37, "with_it": 4.98}, "largest_move_of_a_slab_atom_Å": 0.01, "wavenumbers_cm-1": "20 24 34 49 52 111 504 986 1051 1132 1217 1389 1452 2923 3021", "structure_Å": "F1 0.00 0.00 3.02; C2 -1.12 0.73 3.36; H3 -1.12 0.88 4.45; H4 -1.12 1.66 2.77; F5 -2.22 -0.01 3.02"}, "run_times": ["a search for a fragment's poses with the learned potential PET-MAD (85 atoms): 659 s on 16 vCPUs (AMD EPYC).", "relaxations with a learned potential, and not DFT (85 atoms): 22 s on one shared H100.", "rev-vdW-DF2 relaxation of a slab, 6 runs (80 to 85 atoms): 67 to 723 s each on 16 vCPUs (AMD EPYC, Intel Xeon).", "rev-vdW-DF2 single point on a slab, with a search for lower electronic states, 3 runs (80 to 85 atoms): 36 to 509 s each on 16 vCPUs (AMD EPYC).", "r²SCAN+rVV10 single point on a slab, with a search for lower electronic states, 2 runs (80 to 85 atoms): 157 to 454 s each on 16 vCPUs (AMD EPYC, Intel Xeon).", "optB88-vdW single point on a slab, with a search for lower electronic states, 2 runs (80 to 85 atoms): 129 to 152 s each on 16 vCPUs (Intel Xeon).", "RPBE single point on a slab, with a search for lower electronic states, 2 runs (80 to 85 atoms): 66 to 153 s each on 16 vCPUs (Intel Xeon).", "rev-vdW-DF2 force constants of an adsorbate by finite differences in the DFT code (85 atoms): 1,425 s on 16 vCPUs (Intel Xeon)."]}